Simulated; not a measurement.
{"formula": "Na3AcBi2Se6", "space_group": "C2/m", "property": "band gap", "method": {"name": "HSE06, without phonons or spin–orbit coupling, but for the values that name the coupling", "program": "dft", "known_error": "In our tests on 56 compounds of Tl, Pb or Bi, HSE06 without spin–orbit coupling missed the measured gap by 0.5 eV on average, and was usually too wide."}, "notes": ["The change that spin–orbit coupling makes to the gap is from HSE06 made self-consistent with it.", "In our tests on 16 gaps under 4 eV, HSE06 with the coupling was 0.2 eV narrower than measured on average, and it can be 1 eV narrower in an ionic crystal.", "Coordinates of k are in the reciprocal axes of the conventional cell."], "structure": {"cell": {"a": 7.407, "b": 12.842, "c": 7.388, "beta": 109.53}, "sites": [["Na", "2a", 0, 0, 0], ["Na", "4g", 0, 0.3323, 0], ["Bi", "4h", 0, 0.167, 0.5], ["Ac", "2d", 0, 0.5, 0.5], ["Se", "4i", 0.2354, 0, 0.7469], ["Se", "8j", 0.2454, 0.1738, 0.2562]], "relaxed_in": "r²SCAN+rVV10", "starting_structure": "a calculated one from the Alexandria database"}, "values": {"band_gap_eV": 2.65, "gap_type": "indirect", "valence_top_at": "zone-boundary point k = (0, 1, 0)", "conduction_bottom_at": "zone-boundary point k = (0, 0, 0.5)", "least_direct_gap_eV": 2.82, "least_direct_gap_at": "zone-boundary point k = (0, 0, 0.5)", "band_gap_with_spin_orbit_eV": 1.94, "least_direct_gap_with_spin_orbit_eV": 2.13}, "ground_state": {"method": "r²SCAN+rVV10", "program": "dft", "energy_above_hull_meV_per_atom": 1, "band_gap_eV": 2.38, "band_gap_with_spin_orbit_eV": 1.69, "magnetic_order": "none"}, "run_times": {"this_property": ["HSE06 single point with band energies, 2 runs (12 atoms): 22 s (18 k-points, bands at 1 k-point) and 36 s (3×3×3 k-mesh, bands at 10 k-points) on 32 vCPUs (Intel Xeon).", "HSE06+SOC single point with band energies (12 atoms, 18 k-points, bands at 1 k-point): 13 min on 32 vCPUs (Intel Xeon).", "Together these used 7.3 vCPU-hours."]}}